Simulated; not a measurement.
{"formula": "Zr5AuBi3", "space_group": "P6_3/mcm", "property": "optical response and colour of a metal", "method": {"name": "r²SCAN", "program": "dft", "known_error": "In our tests on 21 metals, its reflectance near 633 nm missed the measured one by 4 percentage points in the median, but by 19 to 28 in copper, TiN and AuAl₂, and in an earlier test by 38 in VN."}, "notes": ["The spectrum is that of independent particles, without local fields or spin–orbit coupling. The free electrons' damping isn't calculated, but taken as 0.1 eV. The transitions between bands are smeared by 0.1 eV, and their lifetimes, which would smooth peaks and dips, are left out.", "A reflectance is a flat surface's at normal incidence, and the colour is that of its mirror reflection in daylight. They and ε are means over polarisations. The film is free-standing and has that mean ε, and the sunlight is AM1.5G. The sphere is far smaller than the wavelength, and a value for a range is a mean over photon energy. The dip is the lowest clear local minimum from 390 to 750 nm, and its place is only rough.", "The lowest plasmon is taken as the first energy at which ε₁ rises through zero with an ε₂ under 2, or under 5 if that zero is sharp. The strongest peak of energy loss can lie far higher. Over 8 eV ε₁ often grazes zero, so the plasmon can be many eV wide, and another zero could have counted. Its energy hasn't been tested against measurement."], "structure": {"cell": {"a": 8.881, "c": 5.965}, "sites": [["Zr", "4d", "1/3", "2/3", 0], ["Zr", "6g", 0.2722, 0, 0.25], ["Au", "2b", 0, 0, 0], ["Bi", "6g", 0.6164, 0, 0.25]], "relaxed_in": "r²SCAN", "starting_structure": "a guess, made by putting other elements into another crystal's structure, and relaxing or resizing it with learned potentials"}, "values": {"unscreened_plasma_energy_of_free_electrons_eV": 2.71, "least_unscreened_plasma_energy_over_polarisations_eV": 2.14, "polarisation_of_plasmon_and_onset": "along c", "lowest_plasmon_eV": 16.16, "interband_onset_eV": null, "reflectance_percent": {"450 nm": 44, "550 nm": 47, "633 nm": 50, "650 nm": 51}, "permittivity_at_633_nm": {"ε1": 1.5, "ε2": 18}, "dip_in_reflectance": {"wavelength_nm": 400, "reflectance_percent": 40}, "interband_ε2": {"0.5 eV": 65, "0.75 eV": 44, "1 eV": 37, "1.25 eV": 28, "1.5 eV": 22, "2 eV": 17, "3 eV": 12, "5 eV": 15}, "colour_CIELAB": {"L*": 75, "a*": 1, "b*": 4, "C*": 4}, "sunlight_absorbed_by_an_opaque_piece_percent": 46, "daylight_through_a_10_nm_film_percent": 28, "width_of_hyperbolic_range_eV": 0.0, "absorption_of_a_small_sphere_in_water_um2_per_um3": {"400 to 700 nm": 15, "700 to 1350 nm": 5.2}, "mean_interband_ε2_from_800_to_2500_nm": 37}, "ground_state": {"method": "r²SCAN", "program": "dft", "energy_above_hull_meV_per_atom": 0, "magnetic_order": "none"}, "notes_on_the_results": {"notes": ["The free electrons' plasma energy is 2.71 eV (2.1 across c and 3.6 along c). The plasmon is given for light polarised along c, where the crystal conducts best. That polarisation's ε₁ first rises through zero at 0.92 eV, but with an ε₂ of 40 that is too damped to count as a plasmon. The lowest zero that is sharp, or has little loss, is the plasmon at 16.16 eV.", "Up to 8 eV, the mean ε₂ of the transitions between bands has a local peak of 15 at 4.4 eV. For light polarised along c, the ε₂ of the transitions between bands is already over 1 at 0.3 eV, the lowest energy that is looked at, so no onset is given. A clear window, in which it stays under 1 just above the plasmon, is looked for only where the plasmon lies under 5 eV.", "At 633 nm, depending on the polarisation, it reflects 52% across c and 47% along c, a contrast of 5 points.", "The absorption of a small sphere of it in water has no strong, clear peak between 0.5 and 5 eV, but rises to 36 μm² per μm³ by 5 eV. The sphere's plasmon needs ε₁ near −3.5 and a small ε₂.", "From 1.05 eV to 1.90 eV, ε₁ is negative for one polarisation and positive for another, and that is the widest of several such stretches. But to count as hyperbolic it has to be larger in size than ε₂ in both, and no such range is 0.05 eV wide. Within that stretch it comes nearest at 1.46 eV, where ε is 5.9 + 21i across c and −7.2 + 26i along c."]}, "run_times": {"this_property": ["r²SCAN single point with independent-particle optics (18 atoms, 200 k-points, 291 bands, k·p interpolation between the k-points): 3.8 min on 4 vCPUs (AMD EPYC)."]}}